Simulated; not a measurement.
{"formula": "NdPt4In", "space_group": "F-43m", "property": "Bader charges", "method": {"name": "r²SCAN, with Bader's analysis of the density", "program": "our DFT code", "known_error": "In our tests on ten compounds of lanthanides with 4f in the core, our DFT code's charge on the lanthanide was 0.03 to 0.08 e higher than VASP's, and no other element's differed by more."}, "notes": ["A Bader charge is not an oxidation state: in a salt it's usually smaller, and in an alloy it also counts how the atoms share the space.", "Our own script averages the atoms' charges, and gives any maximum of the density on a bond between two like atoms of a non-metal or metalloid to those atoms.", "Electrons between the atoms, as in an electride, count as an atom's unless the density has a maximum there.", "The values leave out spin–orbit coupling.", "The remaining notes are on the crystal's structure and ground state.", "Nd is calculated as trivalent, with its 4f electrons held in the core, so their moment and levels are left out. Its PAW file is pslibrary's, regenerated with an added f projector that was set by agreement with VASP.", "The ground state's values with spin–orbit coupling are our DFT code's without it, plus the changes that VASP finds in r²SCAN, since our DFT code can't add it with our PAW files that hold 4f electrons in the core."], "values": {"mean_charges_e": {"Nd": 1.7, "Pt": -0.6, "In": 0.68}, "mean_basin_volumes_Å3": {"Nd": 17.4, "Pt": 19.1, "In": 18.1}}, "structure": {"cell": {"a": 7.654}, "sites": [["Nd", "4a", 0, 0, 0], ["Pt", "16e", 0.6244, 0.6244, 0.6244], ["In", "4c", 0.25, 0.25, 0.25]], "relaxed_in": "r²SCAN", "starting_structure": "a calculated one from the Materials Project"}, "ground_state": {"method": "r²SCAN", "program": "our DFT code", "energy_above_hull_meV_per_atom": 0, "magnetic_order_without_4f_moments": "none"}, "run_times": {"this_property": ["Our DFT code, r²SCAN single point with Bader charges (6 atoms, 9×9×9 k-mesh): 15 s on 4 vCPUs (AMD EPYC)."]}}